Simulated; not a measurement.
{"film": "amorphous InGaZnO₄ (cooled at 3 K/ps)", "defect": "one H in an oxygen vacancy", "method": "Plane-wave PAW DFT in VASP 6.6.1, with the potentials In_d, Ga_d_GW, Zn, O and H, at 450 eV, in a periodic amorphous cell of about 72 metal atoms, made self-consistent at the one k-point (¼, ¼, ¼). Each run begins with a rough one in PBEsol, which in a charged cell gives a BRMIX warning, as it starts from neutral atoms. Every run is a single point at a structure that r²SCAN relaxed in our DFT code, in a cell that a learned potential had quenched. A defect's structure is a minimum from a search about one site. It needn't be the lowest there, nor its charge the stable one. The cell has one defect for about 100 O, and a uniform background cancels any charge. Its O are matched to the perfect film's by the least movement, which also names any vacant site, and a distance from the defect is from the nearest of that site and its H. r²SCAN and LAK are meta-GGAs, and HSE06 is a screened hybrid. A hyperfine coupling, as ESR or ENDOR sees it, is between the cell's one unpaired electron and a nucleus, with the atoms at rest, scalar relativity and no spin–orbit coupling. It has an isotropic (Fermi contact) part and a dipolar one, and its principal values include both. The core's polarisation is included for O, and left out for the metals. The nuclear g-factors are 5.586 for ¹H, −0.758 for ¹⁷O, 1.231 for ¹¹⁵In, 1.344 for ⁶⁹Ga and 0.350 for ⁶⁷Zn, from PySCF's table. An atom's spin is that within its own sphere, so the atoms' spins add up to less than one, and H's small sphere holds only about 37% of a neutral H atom's. The spread is the share of the atoms over which the spin lies, by the participation ratio of their spins' sizes. The pattern's standard deviation is that in field of all the ESR lines together, resolved splittings included, from the couplings of all the cell's In, Ga and H, taken as those isotopes, over all directions, at a g of 2 and in a much greater field. It isn't one line's width, and where one nucleus gives most of it, ESR may see separate lines. In, Ga and Zn count as bonded to O within 2.65, 2.35 and 2.5 Å, and to H within 2.45, 2.2 and 2.25, and H to O within 1.3.", "film's_making": "The film is modelled by 8 cubic, periodic and stoichiometric cells of 168 atoms, with no surface and no hydrogen of their own. A learned potential cooled each from a melt, at 3 K/ps from 1,900 to 700 K, at no pressure. r²SCAN relaxed the cells to zero pressure, though a cube keeps a shear stress of about 1 GPa, and aged them: it put a vacancy (neutral, and +2) or a proton at each O, or a hydride beside each metal atom, relaxed, undid that and relaxed again, and kept any form that was over 0.04 eV lower with no O–O or metal–metal bond. A wider search can still find lower ones. A sputtered or ALD film isn't made so, and its structure may differ.", "known_errors": "Such a form is almost never the stable one, and many sites have none. Of about 2,100, 99% lay over the mean of the two neighbouring charges in HSE06, and a neutral H atom by 1.7 to 3.2 eV. In eight small radicals in r²SCAN, each element's largest principal values were on average within 3% of those of PySCF with all electrons. In another, whose spin lies in a p orbital of O, r²SCAN's isotropic part there was 50% too large, and HSE06's 4%. At a Zn with spin in its d shell, the core's term that is left out can exceed the isotropic coupling. In six defects' cells in r²SCAN, four k-points moved the largest isotropic coupling by at most 3%, though in three the gap closed, so a larger cell, which wasn't tried, might not hold the electron so. LAK's and HSE06's values are at r²SCAN's structure, and would differ at their own. No second code has repeated a film.", "lab_check": "Against the largest principal values at ten nuclei, of interstitial Zn in ZnSe, H in CaF₂, muonium in MgO and the radicals ZnH, GaO and InO, HSE06's median miss was 5%, with eight within 30%, which passes our bars of 15% and three quarters. r²SCAN's was 5%, and LAK's 6%. But the only Ga and In among them, in GaO and InO, were 46 and 68% too small in HSE06, 30 and 44% in r²SCAN, and 10 and 12% in LAK. We found no measured coupling of a vacancy, or in a film.", "series": "Hyperfine couplings: single H atoms in oxygen vacancies in amorphous InGaZnO₄ (cooled at 3 K/ps)", "cell": {"name": "cell 7, site 75", "atoms_with_no_defect": "In24 Ga24 Zn24 O96", "side_Å": 12.9, "film's_density_g/cm³": 5.88}, "charge": "0", "hydrogen_is": "H on metal", "metals_about_the_vacant_site_in_the_perfect_film": "In3", "atoms_within_4_Å_of_the_defect_or_described_below,_by_their_numbers_in_this_cell,_xyz_in_Å": "the vacant site: -0.21 0.55 -2.47; H 167: 0.00 0.00 0.00; In 15: 0.69 1.44 -0.75; Ga 42: -1.65 -0.12 1.01; In 8: -1.91 1.79 -2.32; In 13: -0.13 -1.42 -3.36; O 112: -0.91 -1.81 1.09; Ga 38: 0.54 -2.53 0.23; O 101: -2.55 0.38 -0.60; O 109: -0.91 1.06 2.30; O 139: 1.49 2.13 1.08; O 84: 2.47 0.98 -1.62; Zn 64: 2.37 0.91 -3.64; O 99: -2.89 0.29 -3.49; O 145: 1.81 -0.92 -3.97; O 124: 1.48 2.66 -3.58; O 150: 0.88 -2.34 -1.60; O 147: -0.87 2.97 -0.86; Ga 29: 0.89 1.32 2.63; O 161: -1.62 2.97 -3.97; O 149: -1.96 -2.11 -2.56; Ga 28: -3.22 -1.03 -1.75; O 73: 2.10 -2.59 1.10; Ga 31: 0.09 3.54 -4.38; O 144: -1.04 -1.52 -5.34; O 164: 1.90 -0.24 3.21; O 165: -3.03 -0.56 2.23; Ga 33: -2.77 -0.92 -4.90; Zn 65: 2.63 -2.25 -2.64; In 6: -2.26 3.98 0.49", "about_this_form": ["A wider search in r²SCAN has since found a lower form at this site and charge.", "In r²SCAN this form's highest filled level lies over the conduction edge or within 0.3 eV of it, so in a larger cell the band may take its electrons."], "electrons": "one more than O²⁻, OH⁻, H⁻ and H₂ need", "spin's_spread": {"r²SCAN": 0.092, "LAK": 0.092, "HSE06": 0.08}, "atom_with_the_most_spin_in_its_sphere": {"r²SCAN": "In 8", "LAK": "In 8", "HSE06": "In 8"}, "nuclei,_which_are_any_H_and_the_atoms_with_the_most_spin_or_contact_density": [{"nucleus": "¹H of atom 167", "neighbours_(and_how_many_O_each_metal_has)": "In at 1.77 Å (3 O), Ga at 1.94 Å (4 O); nearest O at 2.30 and 2.65 Å", "spin_in_s,_p_and_d": {"r²SCAN": "0.028 0.000 0.000", "LAK": "0.027 0.000 0.000", "HSE06": "0.026 0.000 0.000"}, "isotropic_coupling_MHz": {"r²SCAN": 111, "LAK": 105, "HSE06": 101}, "principal_values_MHz": {"r²SCAN": [109, 110, 114], "LAK": [103, 104, 108], "HSE06": [98, 100, 104]}}, {"nucleus": "¹¹⁵In of atom 8", "neighbours": "O at 2.05, 2.14, 2.15, 2.15 and 2.31 Å; nearest metal Zn at 2.97 Å", "from_the_defect_Å": 2.11, "in_the_perfect_film": "O at 2.08, 2.09, 2.15, 2.17, 2.18 and 2.41 Å; nearest metal Zn at 2.99 Å", "moved_from_there_Å": 0.13, "spin_in_s,_p_and_d": {"r²SCAN": "0.038 0.034 0.011", "LAK": "0.037 0.037 0.011", "HSE06": "0.044 0.036 0.012"}, "isotropic_coupling_MHz": {"r²SCAN": 1143, "LAK": 1059, "HSE06": 1239}, "principal_values_MHz": {"r²SCAN": [1098, 1100, 1230], "LAK": [1010, 1012, 1155], "HSE06": [1190, 1192, 1334]}}, {"nucleus": "¹¹⁵In of atom 13", "neighbours": "O at 2.09, 2.11, 2.13, 2.18 and 2.23 Å; nearest metal Zn at 2.97 Å", "from_the_defect_Å": 2.16, "in_the_perfect_film": "O at 2.10, 2.11, 2.15, 2.18, 2.19 and 2.26 Å; nearest metal Ga at 2.98 Å", "moved_from_there_Å": 0.09, "spin_in_s,_p_and_d": {"r²SCAN": "0.031 0.028 0.007", "LAK": "0.030 0.029 0.008", "HSE06": "0.032 0.027 0.007"}, "isotropic_coupling_MHz": {"r²SCAN": 947, "LAK": 840, "HSE06": 900}, "principal_values_MHz": {"r²SCAN": [913, 916, 1013], "LAK": [804, 805, 910], "HSE06": [866, 867, 967]}}, {"nucleus": "¹¹⁵In of atom 15", "neighbours": "O at 2.03, 2.11 and 2.18 Å; H at 1.77 Å; nearest metal In at 3.06 Å", "from_the_defect_Å": 1.77, "in_the_perfect_film": "O at 2.04, 2.06, 2.13, 2.20 and 2.31 Å; nearest metal In at 3.14 Å", "moved_from_there_Å": 0.29, "spin_in_s,_p_and_d": {"r²SCAN": "0.014 0.026 0.010", "LAK": "0.012 0.026 0.010", "HSE06": "0.017 0.028 0.011"}, "isotropic_coupling_MHz": {"r²SCAN": 425, "LAK": 387, "HSE06": 468}, "principal_values_MHz": {"r²SCAN": [389, 391, 494], "LAK": [348, 351, 462], "HSE06": [429, 432, 542]}}, {"nucleus": "¹⁷O of atom 147", "neighbours_(and_how_many_O_each_metal_has)": "Zn at 2.04 Å (4 O), In at 2.15 Å (5 O), In at 2.18 Å (5 O), In at 2.18 Å (3 O)", "from_the_defect_Å": 2.98, "in_the_perfect_film": "Zn at 2.03 Å (4 O), In at 2.16 Å (5 O), In at 2.17 Å (6 O), In at 2.31 Å (5 O)", "moved_from_there_Å": 0.09, "spin_in_s,_p_and_d": {"r²SCAN": "0.008 0.039 0.000", "LAK": "0.008 0.042 0.000", "HSE06": "0.009 0.040 0.000"}, "isotropic_coupling_MHz": {"r²SCAN": -75.1, "LAK": -73.4, "HSE06": -81.5}, "principal_values_MHz": {"r²SCAN": [-66.6, -67.4, -91.3], "LAK": [-65.5, -65.8, -88.9], "HSE06": [-72.3, -73.3, -99.0]}}, {"nucleus": "¹⁷O of atom 99", "neighbours_(and_how_many_O_each_metal_has)": "Ga at 1.87 Å (4 O), Zn at 1.98 Å (4 O), In at 2.14 Å (5 O), Ga at 2.20 Å (5 O)", "from_the_defect_Å": 2.88, "in_the_perfect_film": "Ga at 1.86 Å (4 O), Zn at 1.94 Å (4 O), In at 2.15 Å (6 O), Ga at 2.23 Å (5 O)", "moved_from_there_Å": 0.09, "spin_in_s,_p_and_d": {"r²SCAN": "0.004 0.028 0.000", "LAK": "0.004 0.030 0.000", "HSE06": "0.005 0.026 0.000"}, "isotropic_coupling_MHz": {"r²SCAN": -40.4, "LAK": -40.2, "HSE06": -41.9}, "principal_values_MHz": {"r²SCAN": [-34.8, -34.9, -51.5], "LAK": [-34.4, -34.6, -51.7], "HSE06": [-36.2, -36.5, -52.9]}}, {"nucleus": "¹¹⁵In of atom 6", "neighbours": "O at 2.05, 2.12, 2.18, 2.19 and 2.22 Å; nearest metal Zn at 3.06 Å", "from_the_defect_Å": 4.6, "in_the_perfect_film": "O at 2.05, 2.13, 2.16, 2.22 and 2.22 Å; nearest metal Zn at 2.99 Å", "moved_from_there_Å": 0.06, "spin_in_s,_p_and_d": {"r²SCAN": "0.006 0.004 0.001", "LAK": "0.005 0.004 0.001", "HSE06": "0.006 0.004 0.001"}, "isotropic_coupling_MHz": {"r²SCAN": 183, "LAK": 145, "HSE06": 167}, "principal_values_MHz": {"r²SCAN": [179, 179, 191], "LAK": [141, 142, 154], "HSE06": [162, 163, 176]}}], "ESR_pattern's_standard_deviation_mT": {"whole": {"r²SCAN": 159.9, "LAK": 145.4, "HSE06": 165.5}, "without_the_nucleus_that_adds_most": {"r²SCAN": 108.5, "LAK": 96.4, "HSE06": 105.8}}, "run_times": ["r²SCAN single point with spin, and hyperfine couplings, in VASP (168 atoms): 2,540 s on 16 vCPUs (AMD EPYC).", "LAK single point with spin, and hyperfine couplings, in VASP (168 atoms): 2,308 s on 16 vCPUs (AMD EPYC).", "HSE06 single point with spin, and hyperfine couplings, in VASP (168 atoms): 3,413 s on 32 vCPUs (Intel Xeon)."]}